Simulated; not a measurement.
{"formula": "BeBr2", "space_group": "Ibam", "property": "orbital make-up of the electronic states", "method": {"name": "r²SCAN+rVV10, with Löwdin's projections of the states", "program": "our DFT code", "known_error": "In our tests on 61 crystals, our DFT code and VASP agreed within 0.05 eV on a centre and 1 point on a share nine times in ten, but another choice of orbitals often changes a share by 10 to 60% of itself, and typically moves a centre by 0.1 eV, or by 0.3 for an early metal's d and 0.7 for a metal's p."}, "notes": ["Our DFT code projects the states on free atoms' orbitals, made orthogonal by Löwdin's method, and our own script averages over energy, so counts and shares are approximate.", "A shell's centre is the mean energy of the middle 80% of its filled states, over all its element's atoms, and its marks are the means around their 10% and 90% points. Its count includes its share of the bonds, so a formally empty shell has one too.", "Energies are from the valence-band top, and states are counted down to −17 eV. A shell may have gaps between its marks, so its centre is a mean and needn't be a level. Weight in a distant band can pull a mark far out, and the centre too.", "The shares of the highest filled and the lowest empty state are means over any states that are degenerate with them. Those within 0.3 eV can differ, since a flatter band nearby can outweigh that state.", "These states are calculated without spin–orbit coupling, which would split Br 4p.", "The remaining notes are on the crystal's structure and ground state.", "The gap of a halide in r²SCAN+rVV10 is typically 25 to 35% too narrow, by our tests."], "caution": "Some of these results are doubtful; see the notes after them.", "structure": {"cell": {"a": 5.492, "b": 10.362, "c": 5.52}, "sites": [["Be", "4a", 0, 0, 0.25], ["Br", "8j", 0.2185, 0.1162, 0]], "relaxed_in": "r²SCAN+rVV10", "starting_structure": "a measured one from the Crystallography Open Database"}, "values": {"filled_shells": {"Br 4p": {"electrons_per_atom": 5.2, "centre_eV": -1.72, "lower_mark_eV": -3.8, "upper_mark_eV": -0.3}}, "shares_within_0.3_eV_of_the_valence_band_top_percent": {"Br 4p": 99, "the rest": 1}, "shares_within_0.3_eV_of_the_conduction_band_bottom_percent": {"Br 4p": 12, "the rest": 88}, "shares_of_the_highest_filled_state_percent": {"Br 4p": 100}, "shares_of_the_lowest_empty_state_percent": {"Br 4p": 12, "the rest": 88}}, "ground_state": {"method": "r²SCAN+rVV10", "program": "our DFT code", "energy_above_hull_meV_per_atom": 0, "magnetic_order": "none"}, "notes_on_the_results": {"notes": ["The rest of the states lies in shells that aren't named, such as most elements' outer s, or in no orbital, as between the atoms. At the conduction-band bottom it is so large that the named shells are a poor description.", "The remaining notes are on the crystal's structure and ground state.", "Learned potentials relaxed some other structures of this formula and put them higher, and DFT didn't calculate them, so one may still be lower."]}, "run_times": {"this_property": ["Our DFT code, r²SCAN+rVV10 single point with density of states (6 atoms, 5×5×5 k-mesh, 12×12×12 k-mesh for the density of states): 8 s on 16 vCPUs (AMD EPYC)."]}}